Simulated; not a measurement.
{"formula": "Ta3Nb4Au", "space_group": "Pmmm", "property": "plasma frequency and Fermi velocity", "method": {"name": "r²SCAN", "program": "The DFT code and BoltzTraP2 26.3.1", "known_error": "In our tests on 28 metals, its plasma frequencies missed the measured ones by 13% in the median and were mostly too high, most of all in the magnets Fe and FeSn, at 1.7 and 2.6 times the measured."}, "notes": ["BoltzTraP2 interpolated the bands from 4360 irreducible k-points. The sums over the Fermi surface are at 300 K, without spin–orbit coupling. The plasma frequency is Drude's, unscreened. All electrons are taken to have one mean free path λ, which isn't calculated. Correlations that make electrons heavier are left out."], "structure": {"cell": {"a": 3.363, "b": 4.7, "c": 9.05}, "sites": [["Ta", "1a", 0, 0, 0], ["Ta", "2r", 0, 0.5, 0.2523], ["Nb", "1f", 0.5, 0.5, 0], ["Nb", "1h", 0.5, 0.5, 0.5], ["Nb", "2s", 0.5, 0, 0.2475], ["Au", "1c", 0, 0, 0.5]], "relaxed_in": "r²SCAN", "starting_structure": "a calculated one from the Alexandria database"}, "values": {"plasma_frequency_eV": 5.07, "rms_fermi_velocity_1e5_m_per_s": 4.4, "resistivity_times_mean_free_path_1e-16_ohm_m2": 9.17, "lowest_plasma_frequency_eV": 4.55, "highest_plasma_frequency_eV": 5.73, "resistivity_times_mean_free_path_along_best_axis_1e-16_ohm_m2": 7.23, "resistivity_times_mean_free_path_along_worst_axis_1e-16_ohm_m2": 11.9}, "ground_state": {"method": "r²SCAN", "program": "dft", "energy_above_hull_meV_per_atom": 52, "magnetic_order": "none"}, "notes_on_the_results": {"notes": ["The plasma frequency is 5.73 eV along a, 4.86 along b and 4.55 along c, with a root mean square of 5.07. On their own k-mesh, these sums have 0.91 states per eV and atom at the Fermi level.", "The resistivity times λ is 7.23 × 10⁻¹⁶ Ω m² along a, 9.53 along b and 11.9 along c, with a harmonic mean of 9.17."]}, "run_times": {"this_property": ["r²SCAN single point with band energies (8 atoms, 288 k-points, bands at 107 k-points): 15 s on 4 vCPUs (AMD EPYC).", "r²SCAN single point with band energies, 10 runs (8 atoms, 288 k-points): from 10 s (bands at 320 k-points) to 28 s (bands at 1,624 k-points) on 16 vCPUs (AMD EPYC), summing to 2.7 min.", "BoltzTraP2, band interpolation and Boltzmann transport, 4 runs (8 atoms, 8 bands): from 6 s (107 irreducible k-points) to 15 s (1,624 irreducible k-points) on 4 vCPUs (AMD EPYC), summing to 36 s.", "BoltzTraP2, band interpolation and Boltzmann transport (8 atoms, 8 bands, 4,360 irreducible k-points): 89 s on 32 vCPUs (AMD EPYC).", "Together these used 94 vCPU-minutes."]}}